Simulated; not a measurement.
{"formula": "GdRh2Si2", "space_group": "I4/mmm", "property": "sound speeds, the Debye temperature, and rough estimates of the thermal conductivity", "method": {"name": "Christoffel's equation for sound, starting from the crystal as relaxed in PBE+D3", "program": "dft", "run_in": "PBE+D3", "by_quantity": ["Debye temperature, longitudinal speed of sound, transverse speed of sound: PBE+D3, from the elastic constants"], "in_general": "The elastic constants, from strained cells in the ground state's own method, give the speeds and the Debye temperature. Cahill's model gives the conductivity of a glass, and Slack's formula a rough one for the crystal, with no scattering calculated and the anharmonicity guessed from Poisson's ratio. In our test on 51 measured crystals, with r²SCAN's elastic constants, Slack's was typically off by a factor of 2.6, either way. The ground state's own program gives the stresses. Our own scripts fit the elastic constants to them, and apply the published formulas."}, "structure": {"cell": {"a": 4.026, "c": 9.938}, "sites": [["Gd", "2a", 0, 0, 0], ["Rh", "4d", 0, 0.5, 0.25], ["Si", "4e", 0, 0, 0.3785]], "relaxed_in": "PBE+D3", "starting_structure": "a calculated one from the Materials Project"}, "values": {"longitudinal_sound_speed_of_a_polycrystal_in_km/s": 5.86, "shear_sound_speed_of_a_polycrystal_in_km/s": 3.38, "Debye_mean_of_the_sound_speeds_in_km/s": 3.74, "highest_sound_speed_in_any_direction_in_km/s": 6.22, "lowest_sound_speed_in_any_direction_in_km/s": 2.92, "acoustic_impedance_of_a_polycrystal_in_MRayl": 50.6, "Debye_temperature_from_the_elastic_constants_in_K": 441, "least_lattice_thermal_conductivity_at_300_K_by_Cahill's_model_in_W/(m_K)": 0.96, "lattice_thermal_conductivity_at_300_K_by_Slack's_formula_in_W/(m_K)": null}, "notes_on_the_results": {"notes": ["Sound, from the elastic constants by the DFT code's PBE+D3: in a polycrystal 5.86 km/s lengthwise and 3.38 in shear, from a bulk modulus of 165 GPa, a shear modulus of 98.7 GPa and a density of 8.64 g/cm³. Its acoustic impedance is 50.6 MRayl.", "The three waves' speeds in km/s are 5.61, 3.96 and 3.42 along a; 5.69, 3.42 and 3.42 along c. Over all directions they range from 2.92 to 6.22.", "Debye temperature: 441 K, from a mean speed of 3.74 km/s, which is over the single crystal's directions and weights the slowest waves most.", "Cahill's model gives 0.96 W/(m K) at 300 K for the conductivity that its lattice would have as a glass, which is roughly the least that it could have.", "In PBE+D3 it is a metal, whose electrons carry and scatter heat, so Slack's estimate is left out."]}, "run_times": {"this_calculation": ["PBE+D3 relaxation in a fixed cell for the elastic constants, 5 runs (10 atoms, 2,023 k-points, spin-polarised): from 39 s (3 steps) to 8.3 min (4 steps) on 16 vCPUs, summing to 18 min."]}}